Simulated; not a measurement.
{"formula": "CaRhSbO6", "space_group": "P-31c", "property": "electric field gradients and quadrupole couplings", "method": {"name": "r²SCAN", "program": "dft", "known_error": "In our tests on 74 crystals, none a known magnet or with a U, 83 quadrupole couplings lay typically 10% from the measured ones, but small ones can be far off, and in four salts with nearly degenerate d orbitals Fe's Mössbauer splittings were mostly 1.6 to 3 times too large."}, "notes": ["The gradients are for atoms at rest. Vzz is the tensor's principal value of largest size. A coupling is the size of eQVzz/h, for the isotope's tabulated quadrupole moment Q (Stone, IAEA, INDC(NDS)-0833, 2021).", "Spin–orbit coupling is left out, which can move the gradients at and beside Sb. In our tests it moved some heavy elements' by next to nothing, and Bi's in Bi₂Se₃ by over half.", "The remaining notes are on the crystal's structure and ground state.", "Without a U, r²SCAN can turn an insulating oxide or halide with moments into a metal.", "The magnetic orders were compared without spin–orbit coupling, which is strong on Rh, and can change which is lowest.", "r²SCAN can give a metal moments that are too large, or that the real one lacks, and can choose the wrong order."], "caution": "Some of these results are doubtful; see the notes after them.", "values": {"sites": {"Ca": {"Vzz_1e21_V_per_m2": -1.36, "asymmetry": 0.37, "isotope": "43Ca", "quadrupole_coupling_size_MHz": 1.34, "highest_NQR_line_MHz": 0.283}, "Rh": {"Vzz_1e21_V_per_m2": 6.19, "asymmetry": 0.57}, "Sb": {"Vzz_1e21_V_per_m2": 6.62, "asymmetry": 0.51, "Vzz_axis": "at 70° to its shortest bond (to O)", "isotope": "121Sb", "quadrupole_coupling_size_MHz": 86.9, "highest_NQR_line_MHz": 24.9}, "O": {"Vzz_1e21_V_per_m2": -8.2, "asymmetry": 0.81, "isotope": "17O", "quadrupole_coupling_size_MHz": 5.08, "highest_NQR_line_MHz": 1.38}}}, "structure": {"cell": {"a": 5.205, "c": 10.005}, "sites": [["Ca", "2b", 0, 0, 0], ["Rh", "2c", "1/3", "2/3", 0.25], ["Sb", "2d", "2/3", "1/3", 0.25], ["O", "12i", 0.0052, 0.3676, 0.1429]], "relaxed_in": "r²SCAN", "starting_structure": "a calculated one from the Alexandria database"}, "ground_state": {"method": "r²SCAN", "program": "dft", "energy_above_hull_meV_per_atom": 102, "magnetic_order": "ferromagnetic", "kind_of_order_is_decided_in_this_method": false}, "notes_on_the_results": {"notes": ["By Löwdin's projections, Sb's p orbital along the axis of Vzz holds 0.56 electrons, and the two across it 0.59 each on average. These counts move charge from anions to cations, so they compare only between sites with like neighbours, and to about 0.03 electron. In our tests an imbalance of under 0.2 electron followed the gradient poorly.", "At Ca, Rh and O, a coarser mesh of k-points may change the gradient by up to a quarter, or by 0.04 × 10²¹ V/m² where it is small.", "The gradients are those of the magnetic state, whose order, uneven filling of the orbitals or slight distortion can give a site a gradient or an asymmetry that the structure's symmetry forbids. Where it makes a site's atoms differ, the largest is given. Vzz runs from −8.20 to +6.72 at O. An NQR line leaves out the hyperfine field of that order, which would split it.", "Where the asymmetry is near 1, Vzz's sign and axis say little.", "The remaining notes are on the crystal's structure and ground state.", "The magnetic order is undecided, since the lowest states are too close to rank with confidence.", "A distortion to a lower symmetry strains the crystal by up to 0.5% and shifts atoms by up to 0.02 Å, which is averaged out in the structure that is given."]}, "run_times": {"this_property": ["r²SCAN single point with electric field gradients, 2 runs (18 atoms, spin-polarised): 52 s (432 k-points) and 1.9 min (768 k-points) on 16 vCPUs (AMD EPYC).", "r²SCAN single point (18 atoms, 432 k-points, spin-polarised): 74 s on 16 vCPUs (AMD EPYC).", "Together these used 64 vCPU-minutes."]}}